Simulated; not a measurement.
{"formula": "K2NaPu3O12", "space_group": "R-3m", "property": "band gap", "method": {"name": "HSE06, without phonons or spin–orbit coupling", "program": "dft", "known_error": "We have no test on such magnets, and in our tests on four magnetic dioxides of actinides HSE06 missed the measured gap by 0.3 eV on average."}, "notes": ["The least direct gap is taken within one spin.", "Spin–orbit coupling, which is left out, splits a partly filled f shell, and may change this gap markedly.", "Coordinates of k are in the reciprocal axes of the conventional cell.", "The remaining notes are on the crystal's structure and ground state.", "A partly filled 5f shell has several states in r²SCAN, and a calculation can end in one that is up to 0.1 eV per atom above the lowest, with another gap and another ranking of the magnetic orders.", "r²SCAN puts the filled 5f levels of plutonium too high and the empty ones too low, so the real gap may be much wider than r²SCAN's, as it was by 1.5 to 2 eV in our tests of three dioxides.", "r²SCAN can choose the wrong magnetic order, or give one to a crystal that really has none."], "caution": "The crystal's structure or ground state is in some doubt; see the notes after the results.", "structure": {"cell": {"a": 7.891, "c": 16.293}, "sites": [["K", "6c", 0, 0, 0.3934], ["Na", "3a", 0, 0, 0], ["Pu", "9d", 0.5, 0, 0.5], ["O", "18h", 0.1289, 0.8711, 0.1428], ["O", "18h", 0.1383, 0.8617, 0.726]], "relaxed_in": "r²SCAN", "starting_structure": "a calculated one from the Alexandria database"}, "values": {"band_gap_eV": 2.49, "gap_type": "between opposite spins", "valence_top_at": "zone-boundary point k = (0, 0, 1.5)", "conduction_bottom_at": "Γ", "least_direct_gap_eV": 2.53, "least_direct_gap_at": "zone-boundary point k = (0, 0, 1.5)", "band_gap_with_spin_orbit_eV": null}, "ground_state": {"method": "r²SCAN", "program": "dft", "energy_above_hull_meV_per_atom": 79, "band_gap_eV": 1.15, "band_gap_with_spin_orbit_eV": 0.84, "magnetic_order": "ferrimagnetic", "kind_of_order_is_decided_in_this_method": false}, "notes_on_the_results": {"notes": ["The valence top is in the minority spin, and the conduction bottom in the other.", "HSE06 with spin–orbit coupling isn't set up here for magnets. The change that the coupling makes in r²SCAN would leave a gap of 2.18 eV, but what it does to this partly filled shell there needn't hold in HSE06.", "The remaining notes are on the crystal's structure and ground state.", "The ground state's moments on plutonium are the spins alone, without the orbital moments that spin–orbit coupling brings. The real moments on plutonium, and their order, may be quite different, or they may vanish.", "The magnetic order is undecided, since the lowest states are too close to rank with confidence."]}, "run_times": {"this_property": ["HSE06 single point with band energies, 2 runs (18 atoms, 3×3×3 k-mesh, bands at 5 k-points, spin-polarised): 3.0 to 6.5 min each on 16 vCPUs.", "PBEsol+U single point, 2 runs (18 atoms, 2×2×2 k-mesh, spin-polarised): 12 to 28 s each on 4 vCPUs (Intel Xeon).", "PBEsol+U search for the lowest filling of the orbitals (18 atoms, 2×2×2 k-mesh, spin-polarised, light settings): 17 s on 4 vCPUs (Intel Xeon).", "Together these used 2.6 vCPU-hours."]}}